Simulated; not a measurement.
{"material": "amorphous SiO₂/largely crystalline HfO₂ with an oxide layer of 50% Nb and 50% Ti", "family": "dipole layers between amorphous silica and largely crystalline hafnia", "design": {"dopant": "Nb", "codopant": "Ti", "share": 50}, "added_cations_1e14_per_cm2": {"Nb": 3.63, "Ti": 3.63}, "method": "Learned potentials made this structure. NEP89 quenched the two films, and PET-MAD relaxed them, and then, with every mass set to 25 u, melted the middle of the stack at 5000 K, held it at 3200 K for 4.5 ps, cooled it to 1400 K in 9 ps and then to 100 K, and relaxed it. r²SCAN at 500 eV (PAW, Γ point, dipole correction) then relaxed it for up to 12 steps, towards 0.12 eV/Å. Atoms tagged 0 stayed where the potentials put them, and those tagged 2 moved as one body. The undoped stacks' and crystalline oxides' values were calculated beforehand in the DFT code, with the same PAW files. A threshold shift is the vacuum step of a blank, which is the same stack with a layer of HfO₂, less this stack's.", "check_against_measurements": "This method missed its check: for six elements, differences between mean shifts were 0.32 V off, where 0.25 was allowed and predicting no change gives 0.44. That supports a large change's direction, and not its size. The other quantities are unchecked. No measured shift was compared for Nb. Measured with Ti alone, in other stacks: about +0.25 V for 1 nm of its oxide (Maeng et al., Applied Physics Letters 96, 082905, 2010).", "limits": "There is no silicon channel, gate metal or fixed charge, and the layer was put at the interface by hand. The potentials have no explicit long-range electrostatics. PET-MAD's energies favour large dipoles more than r²SCAN's do, so it probably exaggerates differences between layers. The slab's free faces can set its gap. The melt's height is fixed by an assumed volume for each oxide, which the added thickness mostly repeats.", "note": "This is one small glass. Its step scatters from glass to glass by 0.6 to 1.2 V, depending on the layer, so only the mean of many is a prediction. A state's shares are as the DFT code divides it among the atoms, and another division would give other shares.", "zero_of_the_shifts": "The blank only adds HfO₂ to HfO₂, which should shift nothing, yet its vacuum step lies 0.26 ± 0.05 V from that of the stack with no layer, for an unknown cause. So the zero of these shifts is unsure by about that much, and those from the blank were mostly more negative than the measured ones. This layer's mean shift is negative from the blank and positive from the stack with no layer, so the calculation doesn't show which way it moves a threshold.", "threshold_shift_of_all_cells_V": {"mean": -0.101, "standard_error": 0.06, "cells": 127, "mean_from_the_stack_with_no_layer": 0.162}, "r2SCAN": {"vacuum_step_hafnia_less_silica_eV": -1.577, "slab_gap_eV": 3.218, "highest_filled_state_shares": {"O": 0.95, "Si": 0.0, "Hf": 0.03, "Nb": 0.01, "Ti": 0.01}, "lowest_empty_state_shares": {"O": 0.3, "Si": 0.0, "Hf": 0.05, "Nb": 0.41, "Ti": 0.23}, "threshold_shift_V": 0.032, "largest_force_left_eV_per_angstrom": 0.075, "dopants": {"Nb": {"effective_coordination_number": 4.56, "oxygen_bond_angstrom": 1.926, "share_of_its_oxygens_on_Si": 0.1, "share_of_its_oxygens_on_Hf": 0.75}, "Ti": {"effective_coordination_number": 4.6, "oxygen_bond_angstrom": 1.896, "share_of_its_oxygens_on_Si": 0.43, "share_of_its_oxygens_on_Hf": 0.48}}, "Si_O_Si_bridges": 42, "oxygens_on_one_Si": 13, "O_O_bonds": 0}, "structure_from_the_learned_potentials": {"cell_angstrom": [10.5, 10.5, 29.0], "elements": "O Si Si Si O O O Si O O O O O O O Si O O Si Si O O Si O O Si O O Si O Si O Si O Si O O O Si O O O O O Si Si O O O Si O O O O Si O O Si O O O O O Si O Si O Si Si Si O O O O O Hf O Hf O O Hf Hf Hf Hf Hf O O O Hf O O O O Hf O Hf O O O O O O O O O O O O O Hf O Hf Hf O Hf Hf O O O O Hf Hf O O O Hf O O Hf O Hf Hf Hf O O O Hf O O O O Hf O O O O Nb O Ti O O Nb O O O O O O O O O Nb Ti O O O Ti O Nb Ti", "tags": "11101010011010101100010010001110100001111110111101101010100001010011101011112111111121212122222122121222122212212221111121112221112222112212212111111111111111111111111111", "positions_angstrom": [[8.138, 10.438, 13.594], [7.124, 8.702, 10.25], [2.487, 5.6, 13.311], [6.634, 8.382, 7.285], [5.713, 10.376, 12.476], [3.826, 2.789, 8.6], [7.793, 9.988, 10.955], [9.465, 2.589, 8.053], [0.504, 2.255, 7.589], [8.411, 6.19, 12.777], [1.199, 8.092, 10.13], [0.215, 10.23, 7.546], [5.764, 8.24, 10.976], [9.564, 5.928, 5.865], [3.434, 9.002, 11.719], [0.152, 10.073, 5.911], [1.96, 3.559, 10.68], [5.284, 3.432, 10.984], [8.408, 1.641, 5.616], [4.251, 2.934, 7.06], [5.741, 6.997, 7.287], [2.179, 1.54, 12.365], [5.97, 5.375, 7.208], [7.142, 5.053, 6.144], [5.172, 1.119, 17.037], [5.689, 0.572, 5.878], [8.088, 7.968, 6.742], [10.138, 7.206, 8.176], [8.868, 2.589, 11.111], [2.136, 6.08, 11.582], [4.967, 3.995, 9.484], [8.391, 1.663, 7.251], [5.044, 3.857, 12.592], [6.766, 9.087, 8.727], [2.854, 0.858, 5.924], [1.548, 0.157, 5.252], [4.211, 0.313, 5.208], [1.322, 1.083, 9.794], [0.486, 6.779, 9.438], [10.343, 2.268, 11.717], [3.94, 5.204, 9.767], [8.228, 7.573, 10.507], [6.425, 4.545, 13.099], [4.683, 4.481, 6.761], [9.23, 6.927, 11.599], [4.986, 8.912, 12.223], [8.893, 3.793, 13.822], [9.084, 2.265, 9.564], [3.076, 2.492, 5.999], [7.471, 0.312, 15.04], [1.572, 5.656, 9.035], [6.43, 4.784, 8.644], [10.119, 6.033, 10.593], [9.149, 4.119, 7.656], [7.984, 4.636, 12.781], [2.651, 0.53, 7.534], [2.203, 7.24, 13.601], [9.586, 7.378, 6.642], [9.504, 0.503, 5.217], [8.792, 3.213, 5.217], [6.974, 1.133, 5.027], [3.911, 5.018, 12.736], [6.045, 9.573, 6.372], [1.344, 2.106, 11.082], [5.433, 1.809, 6.915], [8.686, 4.574, 6.162], [7.653, 1.808, 11.849], [7.283, 0.295, 12.246], [2.409, 5.068, 10.288], [1.196, 0.878, 8.168], [6.921, 1.186, 19.205], [10.424, 8.464, 5.745], [6.368, 9.006, 18.344], [9.285, 5.282, 19.06], [1.529, 2.794, 20.325], [10.009, 6.123, 17.414], [10.203, 1.254, 22.158], [3.211, 2.946, 19.338], [2.935, 3.192, 17.271], [1.157, 7.164, 15.98], [4.398, 7.186, 15.173], [10.292, 8.927, 19.834], [8.678, 1.533, 18.056], [6.804, 7.312, 19.477], [6.703, 5.032, 23.546], [3.218, 6.777, 17.427], [4.954, 8.984, 23.91], [4.998, 2.676, 20.239], [4.954, 7.616, 22.44], [6.486, 5.323, 19.001], [3.198, 3.782, 21.96], [6.703, 6.5, 22.152], [10.206, 3.782, 21.963], [10.202, 5.031, 23.549], [3.201, 1.253, 22.155], [0.347, 8.26, 14.44], [4.95, 3.735, 23.911], [1.455, 8.981, 23.912], [6.606, 1.623, 14.817], [10.202, 6.501, 22.156], [3.374, 0.95, 18.91], [1.455, 3.734, 23.923], [1.452, 0.924, 23.973], [8.453, 0.928, 23.972], [2.934, 8.835, 18.724], [8.449, 6.179, 23.97], [6.71, 3.78, 21.963], [4.954, 0.926, 23.965], [10.294, 2.552, 18.229], [4.953, 2.366, 22.439], [6.71, 9.03, 21.957], [10.318, 3.791, 19.768], [1.452, 7.616, 22.437], [1.452, 6.178, 23.97], [8.453, 7.618, 22.438], [8.141, 8.943, 16.977], [3.587, 8.82, 15.95], [1.23, 5.342, 18.476], [1.138, 10.37, 20.139], [1.412, 7.547, 20.382], [10.203, 10.278, 23.543], [3.086, 6.766, 19.507], [4.878, 7.329, 20.244], [8.78, 5.111, 16.134], [3.204, 6.502, 22.156], [6.705, 10.281, 23.542], [10.205, 9.03, 21.956], [9.06, 10.045, 18.574], [6.776, 3.437, 19.749], [8.011, 7.081, 17.754], [1.452, 2.369, 22.446], [8.455, 2.37, 22.444], [3.202, 10.277, 23.542], [8.458, 3.736, 23.921], [7.473, 3.201, 17.848], [8.582, 0.598, 16.238], [3.202, 5.03, 23.547], [6.706, 1.252, 22.152], [8.603, 2.722, 20.286], [4.954, 6.178, 23.973], [8.456, 8.984, 23.913], [6.956, 5.034, 16.894], [3.202, 9.029, 21.955], [5.9, 6.556, 16.142], [9.234, 8.168, 15.522], [8.379, 4.109, 11.298], [2.041, 8.578, 16.948], [1.159, 4.656, 13.553], [1.836, 8.184, 11.84], [0.735, 4.625, 16.214], [5.515, 3.828, 16.094], [5.446, 0.215, 18.66], [5.068, 7.964, 13.513], [3.614, 4.891, 19.024], [1.284, 9.644, 13.18], [4.823, 10.173, 20.349], [3.141, 5.483, 15.08], [10.276, 7.837, 12.47], [4.612, 2.715, 13.608], [0.252, 8.05, 18.066], [6.756, 9.508, 15.666], [1.804, 0.821, 14.104], [5.015, 2.251, 15.415], [0.576, 2.11, 14.749], [3.308, 1.051, 15.0], [1.125, 9.779, 15.723], [2.934, 10.1, 20.134], [8.518, 7.822, 20.335], [2.491, 4.94, 16.959], [10.489, 3.841, 14.679]]}, "structure_after_r2SCAN": {"cell_angstrom": [10.5, 10.5, 29.0], "elements": "O Si Si Si O O O Si O O O O O O O Si O O Si Si O O Si O O Si O O Si O Si O Si O Si O O O Si O O O O O Si Si O O O Si O O O O Si O O Si O O O O O Si O Si O Si Si Si O O O O O Hf O Hf O O Hf Hf Hf Hf Hf O O O Hf O O O O Hf O Hf O O O O O O O O O O O O O Hf O Hf Hf O Hf Hf O O O O Hf Hf O O O Hf O O Hf O Hf Hf Hf O O O Hf O O O O Hf O O O O Nb O Ti O O Nb O O O O O O O O O Nb Ti O O O Ti O Nb Ti", "tags": "11101010011010101100010010001110100001111110111101101010100001010011101011112111111121212122222122121222122212212221111121112221112222112212212111111111111111111111111111", "positions_angstrom": [[8.337, 10.378, 13.476], [7.266, 8.736, 10.211], [2.558, 5.591, 13.219], [6.634, 8.382, 7.285], [5.858, 10.297, 12.51], [3.826, 2.789, 8.6], [7.857, 10.087, 10.851], [9.465, 2.589, 8.053], [0.504, 2.255, 7.589], [8.452, 6.264, 12.646], [1.302, 8.119, 10.048], [0.215, 10.23, 7.546], [6.005, 8.156, 11.025], [9.564, 5.928, 5.865], [3.622, 8.955, 11.649], [0.152, 10.073, 5.911], [1.947, 3.6, 10.579], [5.355, 3.346, 10.9], [8.408, 1.641, 5.616], [4.251, 2.934, 7.06], [5.741, 6.997, 7.287], [2.24, 1.632, 12.314], [5.97, 5.375, 7.208], [7.142, 5.053, 6.144], [5.385, 0.981, 16.892], [5.689, 0.572, 5.878], [8.088, 7.968, 6.742], [10.138, 7.206, 8.176], [8.895, 2.618, 11.09], [2.239, 6.122, 11.498], [5.007, 3.968, 9.443], [8.391, 1.663, 7.251], [5.12, 3.8, 12.486], [6.766, 9.087, 8.727], [2.854, 0.858, 5.924], [1.548, 0.157, 5.252], [4.211, 0.313, 5.208], [1.335, 1.085, 9.79], [0.573, 6.799, 9.38], [10.378, 2.326, 11.688], [4.013, 5.196, 9.743], [8.474, 7.708, 10.41], [6.424, 4.666, 12.942], [4.683, 4.481, 6.761], [9.371, 6.969, 11.53], [5.15, 8.836, 12.213], [8.906, 3.862, 13.688], [9.091, 2.236, 9.554], [3.076, 2.492, 5.999], [7.697, 0.224, 14.938], [1.673, 5.704, 8.949], [6.43, 4.784, 8.644], [10.241, 6.028, 10.552], [9.149, 4.119, 7.656], [8.0, 4.715, 12.65], [2.651, 0.53, 7.534], [2.347, 7.252, 13.498], [9.586, 7.378, 6.642], [9.504, 0.503, 5.217], [8.792, 3.213, 5.217], [6.974, 1.133, 5.027], [3.837, 4.786, 12.586], [6.045, 9.573, 6.372], [1.367, 2.155, 11.037], [5.433, 1.809, 6.915], [8.686, 4.574, 6.162], [7.706, 1.845, 11.88], [7.391, 0.302, 12.205], [2.471, 5.086, 10.215], [1.196, 0.878, 8.168], [7.189, 1.058, 18.999], [10.424, 8.464, 5.745], [6.65, 8.85, 18.214], [9.57, 5.11, 18.827], [1.834, 2.662, 20.134], [10.339, 6.056, 17.27], [10.498, 1.099, 21.972], [3.503, 2.79, 19.132], [3.19, 3.034, 17.082], [1.479, 7.168, 15.845], [4.627, 7.087, 15.177], [10.57, 8.819, 19.683], [8.992, 1.404, 17.906], [7.094, 7.141, 19.316], [6.998, 4.878, 23.361], [3.547, 6.672, 17.237], [5.25, 8.83, 23.725], [5.28, 2.543, 20.049], [5.25, 7.462, 22.255], [6.778, 5.153, 18.822], [3.494, 3.627, 21.775], [6.998, 6.346, 21.966], [10.502, 3.627, 21.778], [10.498, 4.876, 23.364], [3.496, 1.098, 21.97], [0.587, 8.25, 14.338], [5.245, 3.581, 23.726], [1.751, 8.826, 23.727], [6.831, 1.538, 14.758], [10.497, 6.346, 21.97], [3.658, 0.786, 18.746], [1.75, 3.58, 23.738], [1.747, 0.769, 23.787], [8.748, 0.773, 23.786], [3.264, 8.689, 18.589], [8.744, 6.024, 23.784], [7.005, 3.625, 21.778], [5.249, 0.771, 23.779], [10.607, 2.431, 18.048], [5.249, 2.212, 22.254], [7.006, 8.875, 21.772], [10.624, 3.657, 19.586], [1.747, 7.461, 22.252], [1.747, 6.023, 23.785], [8.749, 7.463, 22.253], [8.391, 8.815, 16.848], [3.857, 8.814, 15.862], [1.567, 5.307, 18.384], [1.44, 10.247, 19.979], [1.71, 7.434, 20.21], [10.498, 10.123, 23.358], [3.356, 6.617, 19.313], [5.166, 7.155, 20.066], [9.138, 4.965, 15.938], [3.5, 6.347, 21.97], [7.0, 10.127, 23.357], [10.5, 8.876, 21.771], [9.342, 9.925, 18.438], [7.068, 3.267, 19.551], [8.287, 6.92, 17.589], [1.747, 2.214, 22.261], [8.75, 2.216, 22.259], [3.497, 10.123, 23.357], [8.753, 3.581, 23.736], [7.785, 3.059, 17.644], [8.846, 0.466, 16.103], [3.497, 4.876, 23.362], [7.002, 1.098, 21.967], [8.908, 2.561, 20.086], [5.25, 6.023, 23.788], [8.752, 8.83, 23.728], [7.269, 4.901, 16.738], [3.497, 8.875, 21.77], [6.199, 6.424, 16.013], [9.517, 7.969, 15.465], [8.385, 4.142, 11.184], [2.303, 8.568, 16.812], [1.14, 4.808, 13.528], [1.988, 8.207, 11.74], [1.02, 4.597, 16.151], [5.736, 3.739, 16.024], [5.707, 0.068, 18.501], [5.181, 7.855, 13.481], [3.914, 4.737, 18.779], [1.434, 9.692, 13.091], [5.123, 10.095, 20.221], [3.348, 5.425, 14.927], [10.437, 7.833, 12.415], [4.874, 2.628, 13.525], [0.535, 7.942, 17.942], [7.017, 9.392, 15.547], [1.868, 0.897, 14.041], [5.213, 2.168, 15.322], [0.604, 2.186, 14.659], [3.39, 1.13, 14.897], [1.331, 9.779, 15.655], [3.224, 9.94, 19.997], [8.818, 7.661, 20.152], [2.792, 4.809, 16.817], [10.468, 3.935, 14.643]]}, "run_times": ["melt and quench of 2 cells with the learned potential PET-MAD, 64 runs (170 atoms): 3,146 to 6,176 s each on 4 vCPUs (AMD EPYC, Intel Xeon).", "r²SCAN relaxation, 128 runs (170 atoms): 121 to 944 s each on 16 vCPUs (AMD EPYC, Intel Xeon).", "HSE06 single point, 4 runs (170 atoms): 525 to 1,645 s each on 16 vCPUs (AMD EPYC, Intel Xeon)."]}